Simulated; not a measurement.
{"formula": "Na3USb3Se8", "space_group": "R-3m", "property": "orbital make-up of the electronic states", "method": {"name": "r²SCAN+rVV10, with Löwdin's projections of the states", "program": "our DFT code", "known_error": "In our tests on 61 crystals, our DFT code and VASP agreed within 0.05 eV on a centre and 1 point on a share nine times in ten, but another choice of orbitals often changes a share by 10 to 60% of itself, and typically moves a centre by 0.1 eV, or by 0.3 for an early metal's d and 0.7 for a metal's p."}, "notes": ["Our DFT code projects the states on free atoms' orbitals, made orthogonal by Löwdin's method, and our own script averages over energy, so counts and shares are approximate.", "A shell's centre is the mean energy of the middle 80% of its filled states, over all its element's atoms, and its marks are the means around their 10% and 90% points. Its count includes its share of the bonds, so a formally empty shell has one too.", "Energies are from the valence-band top, and states are counted down to −12 eV, or −17 for U 6d, Sb 5s, Sb 5p and Se 4p. A shell may have gaps between its marks, so its centre is a mean and needn't be a level. Weight in a distant band can pull a mark far out, and the centre too.", "In reality the 5f states of U are much changed by spin–orbit coupling and by correlation, which are left out, so their figures are only a rough guide.", "The shares of the highest filled and the lowest empty state are means over any states that are degenerate with them. Those within 0.3 eV can differ, since a flatter band nearby can outweigh that state.", "The rest of the states lies in shells that aren't named, such as most elements' outer s, or in no orbital, as between the atoms. Most metals' empty p shells aren't projected on, so their neighbours' counts and shares take in part of that weight.", "The d shell of U is wide enough to take in part of the neighbours' states, so its weight in the filled states can be too high.", "These states are calculated without spin–orbit coupling, which would split Sb 5p and Se 4p, and could mix or swap the make-up of the band edges.", "The remaining notes are on the crystal's structure and ground state.", "A partly filled 5f shell has several states in r²SCAN, and a calculation can end in one that is up to 0.1 eV per atom above the lowest, with another gap and another ranking of the magnetic orders.", "The ground state's moments on uranium are the spins alone, without the orbital moments that spin–orbit coupling brings. The real moments on uranium, and their order, may be quite different, or they may vanish.", "r²SCAN puts the filled 5f levels of uranium too high and the empty ones too low, so the real gap may be much wider than r²SCAN's.", "The ground state's band edges weren't searched for again with spin–orbit coupling, so its gap with that may be too wide. The ground state's two gaps alone don't show whether spin–orbit coupling has inverted the bands.", "With spin–orbit coupling a gap in r²SCAN+rVV10 is usually too narrow, unless the bands are inverted, so it needn't be nearer the real one than the gap without.", "r²SCAN+rVV10 can choose the wrong magnetic order, or give one to a crystal that really has none."], "caution": "The crystal's structure or ground state is in some doubt; see the notes after the results.", "structure": {"cell": {"a": 8.25, "c": 20.706}, "sites": [["Na", "9d", 0.5, 0, 0.5], ["U", "3a", 0, 0, 0], ["Sb", "9e", 0.5, 0, 0], ["Se", "6c", 0, 0, 0.2541], ["Se", "18h", 0.1653, 0.8347, 0.0768]], "relaxed_in": "r²SCAN+rVV10", "starting_structure": "a calculated one from the Alexandria database"}, "values": {"filled_shells": {"U 6d": {"electrons_per_atom": 2.4, "centre_eV": null, "lower_mark_eV": null, "upper_mark_eV": -1.4}, "U 5f": {"electrons_per_atom": 2.9, "centre_eV": -0.63, "lower_mark_eV": -2.1, "upper_mark_eV": -0.1}, "Sb 5s": {"electrons_per_atom": 2.0, "centre_eV": -8.38, "lower_mark_eV": -12.6, "upper_mark_eV": -1.0}, "Sb 5p": {"electrons_per_atom": 2.3, "centre_eV": null, "lower_mark_eV": null, "upper_mark_eV": -2.9}, "Se 4p": {"electrons_per_atom": 4.6, "centre_eV": -2.64, "lower_mark_eV": -4.9, "upper_mark_eV": -1.2}}, "shares_within_0.3_eV_of_the_valence_band_top_percent": {"U 5f": 84, "Se 4p": 13, "Sb 5p": 2, "Sb 5s": 1, "the rest": 1}, "shares_within_0.3_eV_of_the_conduction_band_bottom_percent": {"U 5f": 76, "Se 4p": 16, "Sb 5p": 4, "the rest": 3}, "shares_of_the_highest_filled_state_percent": {"U 5f": 69, "Se 4p": 25, "Sb 5s": 3, "Sb 5p": 2, "the rest": 1}, "shares_of_the_lowest_empty_state_percent": {"Sb 5p": 42, "U 5f": 22, "Se 4p": 18, "the rest": 18}}, "ground_state": {"method": "r²SCAN+rVV10", "program": "our DFT code", "energy_above_hull_meV_per_atom": null, "magnetic_order": "antiferromagnetic", "kind_of_order_is_decided_in_this_method": false}, "notes_on_the_results": {"notes": ["Part of U 6d lies far down, among the s bands, which pull its lower mark down to −13.0 eV, and can pull its centre too, which comes out at −4.45 eV, so neither is given as a value.", "Part of Sb 5p lies far down, among the s bands, which pull its lower mark down to −11.1 eV, and can pull its centre too, which comes out at −4.63 eV, so neither is given as a value.", "The remaining notes are on the crystal's structure and ground state.", "The magnetic order is undecided, since the states that were compared may fill their orbitals differently.", "Two rougher runs on one structure, from the same starting spins, ended 20 meV per atom apart, probably in different states of the electrons, so the differences between the crystal's magnetic orders are in doubt.", "In its magnetic order, a distortion strains the crystal by up to 0.3%, which is averaged out in the structure that is given."]}, "run_times": {"this_property": ["Our DFT code, r²SCAN+rVV10 single point with density of states (30 atoms, 48 k-points, 245-point k-mesh for the density of states, spin-polarised): 33 min on 16 vCPUs (Intel Xeon)."]}}